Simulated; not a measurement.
{"fragment": "Ir(C2H4)Cp", "formula": "IrC7H9", "abbreviations": {"Cp": "cyclopentadienyl, C5H5"}, "face": "Ir(111)", "about": "Part of a network of reactions for the thermal atomic layer deposition of Ir on itself. The slab was cut from the crystal at rev-vdW-DF2's lattice (a = 3.859 Å), and is 11.1 Å thick, with its lowest 67% of atoms held. In rev-vdW-DF2's tests of this slab with Cl, CO and an adatom, a finer k-mesh than the energies' moved an energy of adsorption by up to 0.02 eV (1.0%), a wider cell (where the site was the same) by 0.05 eV (2.3%), and more held layers by 0.06 eV (2.9%), where the percentages are of those energies' mean size.", "method": "Plane-wave PAW DFT. rev-vdW-DF2 made the structures and vibrations, from starts that learned potentials proposed, and r²SCAN+rVV10, optB88-vdW and RPBE are single points on those structures. optB88-vdW is close kin to rev-vdW-DF2, so their agreement shows little, and RPBE has no dispersion, so it binds large fragments too weakly. A star marks what is adsorbed. Each fragment is alone in its cell on a clean face, where a film that grows is crowded and rough. Energies are electronic, with no zero-point energy unless they say so. The slab is Ir96, with its lowest 64 atoms held, in a cell of 1.03 nm² by 30 Å, with a dipole correction. Its k-mesh is 2×2 shifted for structures and 3×3 shifted for energies, which are extrapolated from a Gaussian smearing of 0.2 eV. Each energy had a search for lower electronic states. rev-vdW-DF2's also tested for a magnet, and the other methods have spin only where it found one. Free molecules and solids were relaxed in rev-vdW-DF2 too, in cells and meshes of their own, and each method has one cutoff for them and the slab. Atoms count as bonded within 1.22 times the sum of their covalent radii plus 0.1 Å, and hollows of different stacking aren't told apart. Wavenumbers are with the slab held still, so by the reduced mass the stretch of a bond to one of its atoms is too low, by up to about half where that atom is much the lighter.", "search": "The learned potential PET-MAD relaxed 112 starts, which were made by docking it at random sites. It then tried 96 changes to the lowest. Another learned potential relaxed 144 more starts. DFT relaxed 6 of the proposed structures. Its state came from none of those searches' starts, but from a second search or a saddle's descent.", "known_errors": ["Against 9 binding energies of H, O and small molecules on Ru, Rh and Ir, derived from measurements, the mean absolute error was 0.33 eV (29% of the mean size) in rev-vdW-DF2, 0.49 (43%) in r²SCAN+rVV10, 0.33 (29%) in optB88-vdW and 0.29 (25%) in RPBE. In rev-vdW-DF2, all of them were too strong. RPBE's error is mostly that of NH₃ and two alkanes, which it binds too weakly or not at all. In rev-vdW-DF2, 7 differences between them of over 0.2 eV (0.61 on average) were 25% off, and 100% had the right sign. So rev-vdW-DF2 missed our pass mark (0.2 eV and 25%, with differences under 50% off and 85% right in sign). Trends between faces are barely tested. No measured case had a halogen, a precursor or a large ligand, or was on Mo or a compound.", "In all 26 whole reactions that were checked against tabulated enthalpies (of metal halides, carbonyls and RuO₄), all four methods put the way from the gaseous precursor to the film too far uphill, by a mean 1.6 to 1.9 eV a molecule (47% to 57% of the mean size). Their spread doesn't show this error, and how it's shared among the steps is unknown.", "A random 75 early fragments were searched again, about three times as hard and from another seed. In rev-vdW-DF2 that found a state over 0.1 eV lower (3% of a mean formation energy) in 6 of them, by at most 0.8 eV. The larger ones among them had had about 50 to 65 starts on PET-MAD, where later ones have 112."], "first_starts_that_became_something_else_on_PET-MAD": {"IrH(CH2CH)(Cp)*": 8, "Ir(CH2CH)(Cp)* + H*": 5, "Ir(Cp)* + C2H4*": 4, "Ir(CH2C)(Cp)* + 2 H*": 1, "others": 1}, "formation_energy_eV": {"reaction": "Ir(solid) + 7 CH4(g) → Ir(C2H4)(Cp)* + 9.5 H2(g)", "rev-vdW-DF2": 6.17, "r²SCAN+rVV10": 6.67, "optB88-vdW": 6.22, "RPBE": 8.68, "range": "2.51 eV, 36% of their mean size (0.50 eV without RPBE)", "signs": "agree"}, "in_rev-vdW-DF2": {"bonded": "Ir to 3 Ir; C to 1 Ir (×4)", "bonds_to_the_slab_Å": {"Ir1–Ir(s)": [2.42, 2.57, 2.86], "C8–Ir(s)": [2.23], "C10–Ir(s)": [2.11], "C12–Ir(s)": [2.17], "C16–Ir(s)": [2.2]}, "own_bonds_Å": {"Ir1–C2": 2.15, "Ir1–C5": 2.12, "C2–C5": 1.42, "C8–C10": 1.49, "C10–C12": 1.51, "Ir1–C14": 2.09, "C12–C14": 1.51, "C8–C16": 1.44, "C14–C16": 1.52}, "bader_charge_e": -0.06, "bader_charges_e": {"Ir1": 0.27, "C2": -0.12, "C5": -0.13, "C8": -0.1, "C10": -0.09, "C12": -0.08, "C14": -0.08, "C16": -0.08}, "work_function_eV": {"clean": 5.75, "with_it": 4.42}, "d_band_centre_of_the_bonded_atoms_when_clean_eV": -2.13, "largest_move_of_a_slab_atom_Å": 0.23, "wavenumbers_cm-1": "57 60 76 113 136 153 170 223 257 347 403 417 432 481 612 645 696 733 747 791 832 834 861 899 905 924 929 944 948 968 1000 1031 1036 1169 1176 1184 1208 1213 1287 1301 1400 1453 2899 2983 2999 3007 3008 3023 3071 3076 3094", "poses_and_their_eV_above_it_on_the_structures_mesh": [["Ir to 3 Ir; C to 1 Ir (×4)", 0.0], ["Ir to 3 Ir; C to 1 Ir (×2)", 0.45], ["Ir to 3 Ir; C to 1 Ir", 0.63], ["Ir to 3 Ir; H to 1 Ir; C to 1 Ir", 0.73], ["Ir to 3 Ir; C to 1 Ir (×2)", 0.85]], "structure_Å": "Ir1 0.00 0.00 2.01; C2 1.40 1.16 3.16; H3 2.43 1.04 2.83; H4 1.06 2.20 3.23; C5 0.79 0.15 3.97; H6 -0.01 0.42 4.67; H7 1.36 -0.74 4.24; C8 -1.60 -3.84 2.15; H9 -1.60 -4.91 2.40; C10 -2.86 -3.05 2.08; H11 -3.70 -3.39 2.70; C12 -2.42 -1.61 2.23; H13 -3.14 -0.94 2.69; C14 -1.03 -1.63 2.82; H15 -1.04 -1.57 3.93; C16 -0.48 -2.97 2.39; H17 0.46 -3.34 2.80; Ir(s) -0.64 1.51 0.03; Ir(s) 0.87 -1.01 -0.01; Ir(s) -2.01 -0.92 0.21; Ir(s) -0.57 -3.34 0.23; Ir(s) -3.37 -3.29 0.05"}, "notes_on_the_results": {"doubts": ["It has a ring that lies on the slab, and holds its Ir by only one carbon, so it's well on the way to splitting."]}, "run_times": ["a search for a fragment's poses with the learned potential PET-MAD (113 atoms): 1,219 s on 16 vCPUs (AMD EPYC).", "relaxations with a learned potential, and not DFT (113 atoms): 11 s on one shared H100.", "rev-vdW-DF2 relaxation of a slab, 7 runs (96 to 113 atoms): 58 to 565 s each on 16 vCPUs (AMD EPYC, Intel Xeon).", "rev-vdW-DF2 single point on a slab, with a search for lower electronic states, 3 runs (96 to 113 atoms): 37 to 1,183 s each on 16 vCPUs (AMD EPYC, Intel Xeon).", "r²SCAN+rVV10 single point on a slab, with a search for lower electronic states, 2 runs (96 to 113 atoms): 276 to 415 s each on 16 vCPUs (AMD EPYC, Intel Xeon).", "optB88-vdW single point on a slab, with a search for lower electronic states, 2 runs (96 to 113 atoms): 70 to 261 s each on 16 vCPUs (AMD EPYC, Intel Xeon).", "RPBE single point on a slab, with a search for lower electronic states, 2 runs (96 to 113 atoms): 52 to 135 s each on 16 vCPUs (AMD EPYC, Intel Xeon).", "rev-vdW-DF2 force constants of an adsorbate by finite differences in the DFT code, 3 runs (113 atoms): 859 to 1,976 s each on 16 vCPUs (AMD EPYC, Intel Xeon)."]}